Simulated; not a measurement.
{"formula": "GaS", "space_group": "P6_3/mmc", "property": "Seebeck coefficient against doping and temperature", "of": {"carriers": "holes"}, "method": {"name": "Boltzmann equation at a constant relaxation time, on HSE06's bands with spin–orbit coupling, as our own script fitted them to its levels and r²SCAN's", "program": "The DFT code and BoltzTraP2 26.3.1", "known_error": "In our only tests with gaps over 1 eV in r²SCAN, on three oxides and TiCoSb, whose gaps reach 2.2 eV, it fell short of all 14 measured coefficients, typically by a third. Our checks add no k-points between the lines that a note describes, so a value can occasionally be off by several times what they show, above all where many bands cross near an edge, as in a supercell."}, "notes": ["Each mass is that of one parabolic band with as many holes and the same conductivity or Seebeck coefficient.", "The values without an axis are for grains of all orientations side by side.", "While one sign of carrier conducts, the coefficient depends on how the relaxation time changes with energy, and not on its length. The second set of values has scattering in proportion to the density of states, which in doped crystals missed measurements by more, nearly always falling short, and sometimes had the wrong sign.", "The highest power factor is sought among the dopings of 10¹⁷ to 10²¹ per cm³ that give the coefficient the carriers' own sign, and leave the Fermi level within 0.5 eV of the gap.", "Doping only moves the Fermi level in the static crystal's bands, which is crude at 10²¹ per cm³. Phonon drag and polarons are left out, and whether the crystal can be so doped or so heated isn't calculated.", "The remaining notes are on the crystal's structure and ground state.", "The gap in r²SCAN+rVV10 is typically 20 to 30% too narrow, by our tests."], "values": {"net_doping_per_cm3": [1e+18, 1e+19, 1e+20, 1e+21], "seebeck_coefficient_microvolt_per_K": {"300 K": [495, 299, 121, 30], "600 K": [580, 382, 192, 57], "900 K": [629, 431, 238, 80]}, "seebeck_coefficient_with_scattering_by_density_of_states_microvolt_per_K": {"300 K": [457, 262, 90, null], "600 K": [540, 343, 156, 34], "900 K": [588, 391, 199, 49]}, "seebeck_coefficient_by_axis_microvolt_per_K": {"a": {"300 K": [516, 320, 140, 36], "600 K": [607, 409, 217, 72], "900 K": [660, 462, 268, 104]}, "c": {"300 K": [492, 295, 117, 27], "600 K": [574, 376, 186, 52], "900 K": [622, 424, 230, 71]}}, "conductivity_over_relaxation_time_1e18_per_ohm_m_s": {"300 K": [0.053, 0.53, 4.9, 37], "600 K": [0.049, 0.48, 4.7, 38], "900 K": [0.046, 0.46, 4.5, 38]}, "conductivity_over_relaxation_time_by_axis_1e18_per_ohm_m_s": {"a": {"300 K": [0.012, 0.12, 1.3, 16], "600 K": [0.013, 0.13, 1.3, 16], "900 K": [0.014, 0.14, 1.4, 16]}, "c": {"300 K": [0.14, 1.3, 12, 80], "600 K": [0.12, 1.2, 11, 83], "900 K": [0.11, 1.1, 11, 81]}}, "fermi_level_below_the_valence_band_top_eV": {"300 K": [-0.09, -0.03, 0.06, 0.34], "600 K": [-0.23, -0.11, 0.03, 0.33], "900 K": [-0.39, -0.21, -0.01, 0.32]}, "conductivity_mass_in_electron_masses": {"300 K": [0.53, 0.54, 0.57, 0.76], "600 K": [0.58, 0.58, 0.6, 0.74], "900 K": [0.62, 0.62, 0.63, 0.75]}, "seebeck_mass_in_electron_masses": {"300 K": [1.0, 1.0, 0.98, 0.99], "600 K": [0.98, 0.98, 0.97, 0.97], "900 K": [0.96, 0.96, 0.95, 0.93]}, "highest_power_factor_over_relaxation_time_1e10_W_per_m_K2_s": {"300 K": 7.4, "600 K": 18, "900 K": 30}, "doping_at_that_power_factor_per_cm3": {"300 K": 7e+19, "600 K": 2e+20, "900 K": 3e+20}, "seebeck_coefficient_at_that_power_factor_microvolt_per_K": {"300 K": 147, "600 K": 152, "900 K": 155}, "gap_of_these_bands_eV": 2.33}, "structure": {"cell": {"a": 3.579, "c": 15.566}, "sites": [["Ga", "4f", "1/3", "2/3", 0.1717], ["S", "4f", "1/3", "2/3", 0.6029]], "relaxed_in": "r²SCAN+rVV10", "starting_structure": "a measured one from the Crystallography Open Database"}, "ground_state": {"method": "r²SCAN+rVV10", "program": "dft", "energy_above_hull_meV_per_atom": 0, "magnetic_order": "none"}, "notes_on_the_results": {"notes": ["The bands are r²SCAN's, corrected by a fit to HSE06's own levels at 52 k-points. Near the edges the fit misses a point that is left out of it by about 9 meV, on average.", "The bands have a gap of 2.33 eV, against a gap of 1.91 eV in r²SCAN with spin–orbit coupling.", "The sums count the calculated bands' states within 1.2 eV of the band edges, with BoltzTraP2's limit on the Fermi function's argument (fd._FD_XMAX) set to 60. For the second set, our script finds the mean squared velocity at each energy in bins of 0.005 meV, on up to eight randomly shifted k-meshes.", "BoltzTraP2 interpolated the bands from 319 k-points that symmetry leaves distinct, and misses further points near the edges by about 2 meV. The crystal's lattice planes lie up to 15.6 Å apart, so each k-point near a band edge was put on a line of 12 across the zone, at right angles to those planes. As a check, the sums were repeated with lines of half as many, and with a Fourier series that is smoother from one line to the next, each time with other random shifts. That changes the given tables of Seebeck coefficients and conductivities by 5% or less, with a coefficient's size taken as at least 86 μV/K and at most 500. Any that it changes by over 5%, or doesn't give, is null, as is an axis's coefficient wherever its conductivity is. So is any mass or power factor that rests on one, or itself changes by over 10%, or whose best doping isn't settled."]}, "run_times": {"this_property": ["r²SCAN single point, 2 runs (8 atoms): 5 s (98 k-points) and 7 s (363 k-points) on 4 vCPUs (AMD EPYC).", "r²SCAN single point with band energies, 2 runs (8 atoms, 98 k-points): 6 s (bands at 8 k-points) and 8 s (bands at 53 k-points) on 4 vCPUs (AMD EPYC).", "r²SCAN+SOC single point with band energies, 5 runs (8 atoms, 98 k-points): from 6 s (bands at 31 k-points) to 61 s (bands at 175 k-points) on 16 vCPUs, summing to 1.7 min.", "r²SCAN+SOC single point with band energies (8 atoms, 98 k-points, bands at 10 k-points): 13 s on 4 vCPUs (AMD EPYC).", "Gaussian-process model of a hybrid's correction to the bands, 4 runs: 1 to 2 s each on 4 vCPUs (AMD EPYC), summing to 7 s.", "HSE06+SOC single point with band energies, 3 runs (8 atoms, 50 k-points, light settings): from 52 s (bands at 12 k-points) to 75 s (bands at 18 k-points) on 16 vCPUs (AMD EPYC), summing to 3.0 min.", "BoltzTraP2, band interpolation and Boltzmann transport, 3 runs (8 atoms, 6 bands): from 8 s to 12 s (both of those: 319 irreducible k-points) on 4 vCPUs (AMD EPYC), summing to 31 s.", "Together these used 80 vCPU-minutes."]}}